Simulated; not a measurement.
{"material": "Sr(111) on MoB(110) (α-MoB structure)", "family": "metal films on borides", "design": {"metal": "Sr(111)", "substrate": "MoB(110)"}, "interface": "Sr(111) on MoB(110) (α-MoB structure)", "metal_structure": "fcc", "model": "A clean film on a clean face, at 0 K. It is strained to a common cell with at least six of its atoms to a layer, and never to a smaller one or a multiple of that, even where the two lattices match, so it usually meets the face at many different sites. The work of adhesion is the work to part them, or twice the metal's surface energy if that is less. The contact angle follows from it by the Young–Dupré equation.", "method": "r²SCAN+rVV10 with PAW at 450 eV, in the DFT code. The learned potential PET-MAD searched for the face's reconstruction and the film's placing, and DFT relaxed the lowest that it found, with the ceramic's lower half held and the film's outer layers rigid. There is no dipole correction. Each material's crystal and surface energy, and an insulator's band edges, were calculated once beforehand, and aren't among this design's timed runs.", "check_against_measurements": {"summary": "The work of adhesion was compared with published wetting, mostly read at second hand (Samsonov 1973, Passerone 2006 and 2007, and others). Nearly all is of liquid drops, whose works were divided by 0.78, the median ratio of the liquids' measured tensions to the calculated surface energies. On 18 pairs, changes were 1.21 J/m² off, against 1.36 for predicting none. All 18 were calculated to wet fully, though 13 were measured at over 90°, perhaps on oxidised faces. Each value is then twice the metal's surface energy, whatever the substrate. With one disputed pair, Cu on TiB₂, the method is no better than predicting no change. The height is unchecked. Those pairs are all on TiB₂, ZrB₂ and HfB₂, so the other borides are unchecked, as are films of Sb, Bi and compounds.", "properties": {"work of adhesion": {"bar": "missed, with an error in a change of 1.21 J/m² where at most 0.45 was allowed, and 55% of signs right where 80% were needed", "least_change_taken_as_resolved": "1.3 J/m²"}}}, "work_of_adhesion_J_per_m2": 0.86, "work_to_part_J_per_m2": 2.12, "work_to_part_before_sides_relax_J_per_m2": 2.29, "work_to_part_by_PET_MAD_J_per_m2": 1.83, "given_back_as_sides_relax_J_per_m2": {"film": 0.11, "ceramic": 0.06}, "contact_angle_degrees": 0, "metal_surface_energy_J_per_m2": 0.43, "ceramic_surface_energy_mean_of_both_faces_J_per_m2": 3.14, "first_layer_above_highest_ceramic_atom_angstrom": 2.24, "first_layer_to_nearest_ceramic_atom": {"Sr–Mo": {"least_angstrom": 2.99, "mean_angstrom": 3.25, "film_atoms": 7, "film_atoms_near_the_least": 5, "near_means_within_angstrom": 0.35}, "Sr–B": {"least_angstrom": 2.68, "mean_angstrom": 2.92, "film_atoms": 7, "film_atoms_near_the_least": 5, "near_means_within_angstrom": 0.35}}, "in_the_top_angstrom_of_a_cell_of_the_bare_face": "4 B and 2 Mo", "area_angstrom2": 111.7, "film_principal_strains": [0.0259, -0.0233], "angle_as_laid_between_film_shortest_in_plane_bond_and_face_shortest_repeat_degrees": 0.0, "k_mesh": [6, 1, 1], "crystals": ["MoB is indexed in I41/amd, with a = 3.111 Å, c = 16.931 Å, as DFT relaxed it. It started from the Crystallography Open Database's entry 9008953, which PET-MAD relaxed first."], "structure_relaxed_by_PET_MAD": {"cell_angstrom": [[-1.107, 4.259, 0.0], [-25.133, -4.259, 0.0], [0.0, 0.0, 31.728]], "elements": ["Mo", "Mo", "Mo", "Mo", "Mo", "Mo", "B", "B", "B", "B", "B", "B", "Mo", "Mo", "Mo", "Mo", "Mo", "Mo", "B", "B", "B", "B", "B", "B", "Mo", "Mo", "Mo", "Mo", "Mo", "Mo", "B", "B", "B", "B", "B", "B", "Mo", "Mo", "Mo", "Mo", "Mo", "Mo", "B", "B", "B", "B", "B", "B", "Mo", "Mo", "Mo", "Mo", "Mo", "Mo", "B", "B", "B", "B", "B", "B", "Mo", "Mo", "Mo", "Mo", "Mo", "Mo", "B", "B", "B", "B", "B", "B", "Mo", "Mo", "Mo", "Mo", "Mo", "Mo", "B", "B", "B", "B", "B", "B", "Mo", "Mo", "Mo", "Mo", "Mo", "Mo", "B", "B", "B", "B", "B", "B", "Sr", "Sr", "Sr", "Sr", "Sr", "Sr", "Sr", "Sr", "Sr", "Sr", "Sr", "Sr", "Sr", "Sr", "Sr", "Sr", "Sr", "Sr", "Sr", "Sr", "Sr", "Sr", "Sr", "Sr", "Sr", "Sr", "Sr", "Sr"], "positions_angstrom": [[-6.034, 2.976, 5.65], [-13.674, -1.283, 5.65], [-22.42, -1.283, 5.65], [-3.82, 1.282, 5.649], [-12.566, 1.282, 5.649], [-20.206, -2.976, 5.649], [-3.716, 3.599, 5.5], [-11.356, -0.66, 5.5], [-20.103, -0.66, 5.5], [-6.136, 0.658, 5.5], [-14.883, 0.658, 5.5], [-22.523, -3.6, 5.5], [-8.128, 1.3, 6.621], [-16.874, 1.3, 6.621], [-24.514, -2.958, 6.621], [-1.726, 2.958, 6.621], [-9.366, -1.301, 6.621], [-18.113, -1.301, 6.621], [-1.691, 0.676, 6.202], [-10.437, 0.676, 6.202], [-19.184, 0.676, 6.202], [-7.054, -0.676, 6.207], [-15.8, -0.676, 6.207], [-24.547, -0.676, 6.207], [-5.476, 0.832, 7.715], [-14.223, 0.832, 7.715], [-21.863, -3.427, 7.715], [-4.378, 3.426, 7.715], [-12.018, -0.833, 7.715], [-20.764, -0.833, 7.715], [-3.102, 1.463, 7.713], [-11.849, 1.463, 7.713], [-19.489, -2.796, 7.713], [-6.753, 2.795, 7.712], [-14.393, -1.463, 7.712], [-23.14, -1.463, 7.712], [-7.601, -0.839, 8.771], [-16.348, -0.839, 8.771], [-25.094, -0.839, 8.771], [-1.146, 0.839, 8.771], [-9.893, 0.839, 8.771], [-18.64, 0.839, 8.771], [-2.38, 2.791, 8.771], [-10.02, -1.468, 8.771], [-18.767, -1.468, 8.771], [-7.473, 1.468, 8.771], [-16.22, 1.468, 8.771], [-23.86, -2.791, 8.771], [-6.065, 2.971, 9.933], [-13.701, -1.291, 9.91], [-22.441, -1.295, 9.931], [-3.796, 1.289, 9.932], [-12.539, 1.301, 9.91], [-20.172, -2.976, 9.934], [-3.67, 3.59, 9.94], [-11.303, -0.659, 9.919], [-20.041, -0.668, 9.935], [-6.198, 0.663, 9.936], [-14.942, 0.666, 9.914], [-22.565, -3.597, 9.942], [-8.183, 1.304, 10.962], [-16.928, 1.307, 10.953], [-24.569, -2.959, 10.937], [-1.667, 2.952, 10.937], [-9.319, -1.297, 10.958], [-18.057, -1.303, 10.962], [-1.82, 0.653, 10.944], [-10.564, 0.668, 10.936], [-19.32, 0.658, 10.985], [-6.92, -0.661, 10.981], [-15.69, -0.66, 10.92], [-24.415, -0.661, 10.946], [-5.53, 0.848, 12.084], [-14.277, 0.805, 12.025], [-21.902, -3.45, 12.1], [-4.329, 3.435, 12.094], [-11.977, -0.796, 12.057], [-20.7, -0.865, 12.079], [-3.258, 1.453, 12.517], [-11.995, 1.492, 12.384], [-19.532, -2.806, 12.364], [-6.693, 2.791, 12.353], [-14.189, -1.462, 12.506], [-22.972, -1.468, 12.517], [-7.703, -0.856, 13.035], [-16.309, -0.822, 12.978], [-25.132, -0.853, 13.013], [-1.096, 0.831, 13.008], [-9.912, 0.833, 12.99], [-18.51, 0.845, 13.042], [-2.294, 2.796, 13.106], [-9.989, -1.471, 13.229], [-18.651, -1.472, 13.25], [-7.579, 1.46, 13.239], [-16.232, 1.481, 13.238], [-23.94, -2.812, 13.102], [-6.323, 3.551, 15.068], [-2.471, 2.614, 15.751], [-23.651, -2.736, 15.738], [-13.399, 1.674, 14.915], [-9.234, 0.595, 15.821], [-20.911, 0.517, 15.076], [-16.9, -1.035, 15.825], [-6.936, 1.298, 19.182], [-4.061, 4.412, 19.241], [-25.124, -0.966, 19.309], [-13.995, -0.525, 19.071], [-11.054, 2.474, 19.238], [-21.027, -2.147, 19.098], [-18.123, 0.825, 19.313], [-8.569, 3.224, 22.726], [-4.505, 2.007, 22.726], [-0.44, 0.791, 22.726], [-15.592, 1.399, 22.726], [-11.527, 0.182, 22.726], [-22.615, -0.426, 22.726], [-18.55, -1.643, 22.726], [-6.228, 3.833, 26.228], [-2.164, 2.616, 26.228], [-23.232, -2.86, 26.228], [-13.251, 2.007, 26.228], [-9.186, 0.791, 26.228], [-20.274, 0.182, 26.228], [-16.209, -1.034, 26.228]]}, "structure_relaxed_by_DFT": {"cell_angstrom": [[-1.107, 4.259, 0.0], [-25.133, -4.259, 0.0], [0.0, 0.0, 31.728]], "elements": ["Mo", "Mo", "Mo", "Mo", "Mo", "Mo", "B", "B", "B", "B", "B", "B", "Mo", "Mo", "Mo", "Mo", "Mo", "Mo", "B", "B", "B", "B", "B", "B", "Mo", "Mo", "Mo", "Mo", "Mo", "Mo", "B", "B", "B", "B", "B", "B", "Mo", "Mo", "Mo", "Mo", "Mo", "Mo", "B", "B", "B", "B", "B", "B", "Mo", "Mo", "Mo", "Mo", "Mo", "Mo", "B", "B", "B", "B", "B", "B", "Mo", "Mo", "Mo", "Mo", "Mo", "Mo", "B", "B", "B", "B", "B", "B", "Mo", "Mo", "Mo", "Mo", "Mo", "Mo", "B", "B", "B", "B", "B", "B", "Mo", "Mo", "Mo", "Mo", "Mo", "Mo", "B", "B", "B", "B", "B", "B", "Sr", "Sr", "Sr", "Sr", "Sr", "Sr", "Sr", "Sr", "Sr", "Sr", "Sr", "Sr", "Sr", "Sr", "Sr", "Sr", "Sr", "Sr", "Sr", "Sr", "Sr", "Sr", "Sr", "Sr", "Sr", "Sr", "Sr", "Sr"], "positions_angstrom": [[-6.034, 2.976, 5.65], [-13.674, -1.283, 5.65], [-22.42, -1.283, 5.65], [-3.82, 1.282, 5.649], [-12.566, 1.282, 5.649], [-20.206, -2.976, 5.649], [-3.716, 3.599, 5.5], [-11.356, -0.66, 5.5], [-20.103, -0.66, 5.5], [-6.136, 0.658, 5.5], [-14.883, 0.658, 5.5], [-22.523, -3.6, 5.5], [-8.128, 1.3, 6.621], [-16.874, 1.3, 6.621], [-24.514, -2.958, 6.621], [-1.726, 2.958, 6.621], [-9.366, -1.301, 6.621], [-18.113, -1.301, 6.621], [-1.691, 0.676, 6.202], [-10.437, 0.676, 6.202], [-19.184, 0.676, 6.202], [-7.054, -0.676, 6.207], [-15.8, -0.676, 6.207], [-24.547, -0.676, 6.207], [-5.476, 0.832, 7.715], [-14.223, 0.832, 7.715], [-21.863, -3.427, 7.715], [-4.378, 3.426, 7.715], [-12.018, -0.833, 7.715], [-20.764, -0.833, 7.715], [-3.102, 1.463, 7.713], [-11.849, 1.463, 7.713], [-19.489, -2.796, 7.713], [-6.753, 2.795, 7.712], [-14.393, -1.463, 7.712], [-23.14, -1.463, 7.712], [-7.601, -0.839, 8.771], [-16.348, -0.839, 8.771], [-25.094, -0.839, 8.771], [-1.146, 0.839, 8.771], [-9.893, 0.839, 8.771], [-18.64, 0.839, 8.771], [-2.38, 2.791, 8.771], [-10.02, -1.468, 8.771], [-18.767, -1.468, 8.771], [-7.473, 1.468, 8.771], [-16.22, 1.468, 8.771], [-23.86, -2.791, 8.771], [-6.057, 2.97, 9.915], [-13.694, -1.295, 9.898], [-22.44, -1.299, 9.913], [-3.799, 1.293, 9.915], [-12.548, 1.304, 9.9], [-20.179, -2.978, 9.915], [-3.672, 3.594, 9.941], [-11.31, -0.652, 9.913], [-20.047, -0.671, 9.922], [-6.188, 0.665, 9.926], [-14.932, 0.663, 9.917], [-22.565, -3.6, 9.943], [-8.18, 1.31, 10.948], [-16.931, 1.298, 10.932], [-24.576, -2.96, 10.923], [-1.661, 2.951, 10.923], [-9.321, -1.282, 10.942], [-18.059, -1.316, 10.952], [-1.812, 0.667, 10.952], [-10.575, 0.692, 10.944], [-19.326, 0.659, 10.984], [-6.913, -0.666, 10.976], [-15.693, -0.675, 10.919], [-24.426, -0.674, 10.951], [-5.545, 0.862, 12.063], [-14.291, 0.809, 12.028], [-21.931, -3.444, 12.085], [-4.303, 3.431, 12.083], [-11.96, -0.807, 12.041], [-20.688, -0.888, 12.052], [-3.255, 1.44, 12.533], [-11.966, 1.49, 12.335], [-19.498, -2.827, 12.306], [-6.718, 2.805, 12.312], [-14.176, -1.463, 12.526], [-22.969, -1.452, 12.552], [-7.697, -0.852, 13.043], [-16.31, -0.838, 12.98], [-25.131, -0.859, 13.059], [-1.1, 0.84, 13.054], [-9.901, 0.867, 13.008], [-18.509, 0.838, 13.051], [-2.296, 2.794, 13.09], [-9.998, -1.454, 13.196], [-18.667, -1.5, 13.226], [-7.561, 1.474, 13.208], [-16.231, 1.476, 13.213], [-23.938, -2.808, 13.088], [-6.195, 3.404, 15.052], [-2.415, 2.56, 15.765], [-23.777, -2.738, 15.767], [-13.334, 1.645, 14.952], [-9.117, 0.323, 15.863], [-21.109, 0.545, 15.002], [-17.076, -1.042, 15.865], [-6.876, 1.341, 19.131], [-4.016, 4.439, 19.228], [-25.104, -0.942, 19.309], [-13.96, -0.536, 18.996], [-11.007, 2.434, 19.261], [-21.008, -2.136, 19.035], [-18.1, 0.827, 19.357], [-8.557, 3.242, 22.718], [-4.492, 2.025, 22.718], [-0.428, 0.808, 22.718], [-15.58, 1.416, 22.718], [-11.515, 0.2, 22.718], [-22.603, -0.409, 22.718], [-18.538, -1.625, 22.718], [-6.216, 3.85, 26.22], [-2.152, 2.633, 26.22], [-23.22, -2.842, 26.22], [-13.239, 2.025, 26.22], [-9.174, 0.808, 26.22], [-20.262, 0.2, 26.22], [-16.197, -1.017, 26.22]]}, "work_of_adhesion_is_capped": "The calculated work to part is larger than the metal's own work of cohesion, so the work of adhesion is the latter. The work to part is the interface's, and a margin of under about 0.1 J/m² doesn't settle which would break first.", "run_times": ["search of a film's placings with PET-MAD (124 atoms): 127 s on 16 vCPUs (Intel Xeon).", "r²SCAN+rVV10 relaxation of a slab, 5 runs (28 to 124 atoms): 72 to 219 s each on 16 vCPUs (AMD EPYC, Intel Xeon)."]}